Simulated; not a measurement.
{"property": "binding of a point defect to a dislocation", "host": "ZnS", "host_structure": "zinc-blende", "dislocation": "perfect screw dislocation", "burgers_vector": "1/2⟨110⟩, 3.81 Å long", "line": "⟨110⟩", "form": "shuffle set, in the middle of a six-membered ring (rings as seen along the line)", "defect": "Te in place of S", "series": ["Substitutes for S, and its vacancy, at the perfect screw dislocation (shuffle set) in ZnS, by defect", "Te in place of S at the dislocations of ZnS, by dislocation"], "definition": "The defect's energy in the perfect crystal less that at its best place found at the core, each over the same cell without it, so that a positive value means attraction. The defect is defined by the atoms added and removed, and may take any shape. The main value has the Fermi level at the middle of each method's own gap, and on each side the charge that HSE06 makes stable there, among those found. The cores' own bands keep their filling.", "cell": "A periodic cell of 576 atoms, 15.2 Å long along the line, has two straight dislocations of opposite sign. Each lies 19 Å from the nearest other, and the cell was strained to cancel its mean stress, except along the line. They were begun undissociated, and the cell is too small for widely split partials. One dislocation takes the defect.", "method": "Plane-wave PAW DFT in our DFT code, at 0 K, with no vibrations or spin–orbit coupling. Every run has a cutoff of 330 eV (the middle of its fade, and below the program's default for many elements) and Gaussian smearing of 0.01 eV. r²SCAN relaxed the structures, at its own lattice. The values in HSE06 and a dielectric-dependent r²SCAN hybrid (18.4% exact exchange, which is 1/ε∞ in r²SCAN) are single points on those. Each supercell's energy follows our DFT code's search for lower electronic states, magnetic ones included. The reference is a perfect supercell of 576 atoms with the same length along the line. Forces are under 0.02 eV/Å, at the k-point (¼, ¼, ¼). Charged cells have Kumagai and Oba's correction, with r²SCAN's static permittivity (a mean of 8.5), and the two cells are aligned by the potential at the atoms farthest from the cores. A charge counts only where our own test finds its carriers bound to the defect, and not spread through the cell or along a core. A carrier that only a hybrid's own relaxation would trap is missed.", "search": "At the core the learned potential PET-MAD made 56 relaxations, from unlike sites and from random leaps. At each charge of the main search another learned potential relaxed 32 starts. DFT relaxed 15 structures: the lowest of those and some sites picked for their strain or bonding, and at other charges its own lowest and some with a bond opened. The perfect crystal was searched likewise, with 3 in DFT.", "known_errors": "This kind of calculation missed its small check against measurements. In Si, r²SCAN binds neutral O 44% and neutral B 90% more strongly than measured, and neutral Au 53% more weakly, though measurements average over sites. A weaker check of sites, mostly against images of nitride alloys, passed with 9 of 10: in eight cases in GaN, AlN and diamond (four from one experiment) r²SCAN puts the solute on the observed side of the core, as its size alone would, and in GaN it picks the dislocation that gathers more Al, but not the one that gathers more Mg. Binding energies in other hosts, and the charge levels, are unchecked. In 15 repeats, a cell with 1.8 times the atoms changed r²SCAN's binding by 0.025 eV (3%) on average, and by up to 0.08 eV (20%) for a charged dopant in GaAs. In 5, a longer line changed it by 0.016 eV (1%) on average. In 29 random cases, two searches from different seeds, one twice as wide and neither with exchanges of atoms, gave main values within 0.05 eV in 25. For a vacancy and an interstitial in SiC they differed by 0.6 and 0.7 eV (19 and 66%). In 6 cases the energy at some charge differed by over 0.1 eV, so the other charges and the levels are less sure. On 67 bindings in 14 semiconductors, r²SCAN in VASP differed by 0.024 eV (2%) on average, and at most by 0.18 eV (43%), for Cu in InP. That leaves out five in which VASP ended in another spin state, and those in which it gave no value. In 58 tests of r²SCAN, PBEsol and RPBE on small cells, these settings gave forces within 0.5% of those at 600 eV with the default cores.", "charge": {"at_the_core": 0, "in_the_perfect_crystal": 0}, "binding_energy_eV": {"r²SCAN": 0.23, "HSE06": 0.24, "dielectric-dependent r²SCAN hybrid": 0.23}, "agreement": "All find attraction. They span 0.01 eV, or 4% of their mean size.", "by_charge": {"+2": {"r²SCAN at the core": "1 S + 3 Zn at 2.48–2.89 Å, 0.0 μB", "r²SCAN in the perfect crystal": "leaves holes in a band"}, "+1": {"r²SCAN at the core": "4 Zn at 2.63–2.79 Å, 1.0 μB", "r²SCAN in the perfect crystal": "not calculated"}, "0": {"r²SCAN at the core": "4 Zn at 2.53–2.71 Å, 0.0 μB", "r²SCAN in the perfect crystal": "4 Zn at 2.56 Å, 0.0 μB", "binding_eV": {"r²SCAN": 0.23, "HSE06": 0.24}}, "−2": {"r²SCAN at the core": "leaves electrons in a band", "r²SCAN in the perfect crystal": "leaves electrons in a band"}}, "charge_levels": {"about": "Transitions between the charges that count, in eV above the perfect crystal's valence edge, so with no shallow, hydrogen-like ones. HSE06 has only the charges that r²SCAN makes stable, or nearly so, in or near its gap, at the core or in the crystal. The core's are given only within the window in which the clean core stays neutral, as judged by the clean array's bands and by opening a bond to trap two carriers. Here it's narrowed by a deeper trap, which separate runs found by relaxing a guest's charged form without the guest.", "r²SCAN": {"crystal's_gap": 2.71, "in_the_perfect_crystal": "none found", "window": [0.12, 2.52], "at_the_core": "none found", "binding_eV_with_the_Fermi_level_at_the_window's_ends": [0.23, 0.23]}, "HSE06": {"crystal's_gap": 3.38, "in_the_perfect_crystal": "none found", "window": [0.43, 3.19], "at_the_core": {"+2/0": 0.52}, "binding_eV_with_the_Fermi_level_at_the_window's_ends": [0.43, 0.24]}}, "by_place": {"about": "r²SCAN's binding at each unlike place that it relaxed, with the charge 0 there and in the perfect crystal.", "columns": ["x from the core's middle (Å)", "y", "the clean site's volume (% over the crystal's)", "nearest atoms", "binding (eV)"], "rows": [[1.2, 1.3, 0.3, "4 Zn at 2.53–2.71 Å", 0.23], [-0.8, -1.6, 0.5, "4 Zn at 2.53–2.72 Å", 0.22], [-2.1, 1.5, 1.0, "4 Zn at 2.59–2.64 Å", 0.18], [2.5, -1.7, -2.6, "4 Zn at 2.56–2.60 Å", 0.03], [-10.9, 7.6, 0.0, "4 Zn at 2.55–2.56 Å", 0.0, "between the dislocations"]]}, "structures_in_r²SCAN": {"about": "Of the main states. Atoms are given in Å from the guest, with z along the line, and at the core y normal to {111}. The crystal's nearest neighbours are 2.33 Å apart. A Löwdin charge depends on its basis, and suits only a comparison of the two places.", "clean_core": {"period_ang": 3.81, "in_7.62_ang_of_line": {"rings_of_3_4_5_or_7_atoms": {}, "atoms_without_their_four_usual_neighbours": {}}, "shortest_and_longest_bonds_ang": {"Zn–S": [2.28, 2.53]}, "least_and_greatest_bond_angle_deg": [91, 132]}, "at_the_core": {"ang_from_the_core's_middle": 1.8, "clean_site's_Voronoi_volume_percent_over_the_crystal's": 0.3, "clean_site's_neighbours": {"Zn": 4}, "electron's_potential_energy_at_the_clean_site_over_the_far_atoms'_eV": 0.1, "nearest_atoms": "4 Zn at 2.53–2.71 Å", "ang_off_its_site": 0.09, "host_atoms_that_moved_over_0.3_bonds": 0, "Lowdin_charge_e": -0.98, "moment_added_to_the_cell_muB": 0.0, "atoms": ["Te 0.00 0.00 0.00", "Zn -1.25 0.92 -2.00", "Zn 2.40 0.90 -0.31", "Zn 0.15 -2.40 -1.14", "Zn -1.26 0.98 2.19", "S 1.32 -3.12 0.82", "Zn 0.12 -2.24 2.71", "S -3.38 0.15 -1.15", "S 3.40 0.06 1.59", "S 0.01 0.00 3.81", "Zn -3.19 -2.11 -0.33", "S -1.15 3.24 -1.76", "S 2.22 3.23 -0.07", "S 0.02 0.00 -3.94", "S -1.99 -2.92 1.76", "S -1.15 3.28 2.11", "S 3.40 0.07 -2.29", "S -2.00 -2.97 -2.07"]}, "in_the_perfect_crystal": {"nearest_atoms": "4 Zn at 2.56 Å", "ang_off_its_site": 0.0, "host_atoms_that_moved_over_0.3_bonds": 0, "Lowdin_charge_e": -0.99, "moment_added_to_the_cell_muB": 0.0, "relaxation_volume_from_the_cell's_pressure_ang3": 15.6, "atoms": ["Te 0.00 0.00 0.00", "Zn -1.21 0.86 -2.08", "Zn -1.21 0.86 2.08", "Zn 0.00 -2.56 0.00", "Zn 2.41 0.85 0.00", "S 0.00 0.00 3.87", "S 0.00 0.00 -3.87", "S 3.36 0.00 1.94", "S 1.12 -3.17 1.94", "S 3.36 0.00 -1.94", "S 1.12 -3.17 -1.94", "S 2.24 3.17 0.00", "S -2.24 -3.17 0.00", "S -1.12 3.17 1.94", "S -1.12 3.17 -1.94", "S -3.37 0.00 -1.94", "S -3.37 0.00 1.94"]}}, "run_times": ["r²SCAN relaxation of the host alone in the dipole's cell, with a search for lower electronic states, in our DFT code (576 atoms): 40 s on one H100.", "a search of a defect's sites and shapes, with the learned potential PET-MAD, 2 runs (576 atoms): 228 to 269 s each on 16 vCPUs (AMD EPYC 9755).", "r²SCAN relaxation of the defect in the dipole's cell, with a search for lower electronic states, in our DFT code, 15 runs (576 atoms): 43 to 223 s each on one H100.", "relaxations with a learned potential, and not DFT, 7 runs (576 atoms): 2 to 6 s each on one shared H100.", "r²SCAN relaxation of the host after the guest has left, in the dipole's cell, with a search for lower electronic states, in our DFT code (576 atoms): 51 s on one H100.", "HSE06 single point of the defect in the dipole's cell, with a search for lower electronic states, in our DFT code, 4 runs (576 atoms): 98 to 113 s each on one H100.", "HSE06 single point of the host alone in the dipole's cell, with a search for lower electronic states, in our DFT code (576 atoms): 89 s on one H100.", "r²SCAN relaxation of carriers that the clean core traps, in the dipole's cell, with a search for lower electronic states, in our DFT code, 2 runs (576 atoms): 45 to 57 s each on one H100.", "dielectric-dependent r²SCAN hybrid single point of the defect in the dipole's cell, with a search for lower electronic states, in our DFT code (576 atoms): 133 s on one H100.", "dielectric-dependent r²SCAN hybrid single point of the host alone in the dipole's cell, with a search for lower electronic states, in our DFT code (576 atoms): 123 s on one H100.", "r²SCAN relaxation of the host alone in the perfect supercell, with a search for lower electronic states, in our DFT code (576 atoms): 36 s on one H100.", "r²SCAN relaxation of the defect in the perfect supercell, with a search for lower electronic states, in our DFT code, 3 runs (576 atoms): 45 to 76 s each on one H100.", "HSE06 single point of the defect in the perfect supercell, with a search for lower electronic states, in our DFT code (576 atoms): 102 s on one H100.", "HSE06 single point of the host alone in the perfect supercell, with a search for lower electronic states, in our DFT code (576 atoms): 92 s on one H100.", "dielectric-dependent r²SCAN hybrid single point of the defect in the perfect supercell, with a search for lower electronic states, in our DFT code (576 atoms): 135 s on one H100.", "dielectric-dependent r²SCAN hybrid single point of the host alone in the perfect supercell, with a search for lower electronic states, in our DFT code (576 atoms): 130 s on one H100."]}